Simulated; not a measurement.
{"material": "β-Al₀.₇₅Ga₁.₂₅O₃/β-Al₀.₇₅In₀.₂₅GaO₃ on β-Al₀.₇₅Ga₁.₂₅O₃(010)", "family": "junctions of β-Ga₂O₃'s alloys", "design": {"substrate": "beta-Al0.75Ga1.25O3", "face": "010", "first": "beta-Al0.75Ga1.25O3", "second": "beta-Al0.75In0.25GaO3"}, "junction": "β-Al₀.₇₅Ga₁.₂₅O₃/β-Al₀.₇₅In₀.₂₅GaO₃ on β-Al₀.₇₅Ga₁.₂₅O₃(010)", "structure": "β-gallia", "substrate": "β-Al₀.₇₅Ga₁.₂₅O₃", "face": "(010)", "method": {"program": "dft", "version": "0.2.0 for most permittivities and relaxations of superlattices", "settings": "PAW at 520 eV. Each layer is relaxed in r²SCAN as a strained bulk crystal. Its band edges are those of a dielectric-dependent hybrid, which is PBE0 with its share of exact exchange set once to the inverse of the layer's electronic permittivity in r²SCAN. r²SCAN adds the shifts from a finer k-mesh and from spin–orbit coupling. The potentials at the atoms of an r²SCAN superlattice line up the two layers, whose middles are held while the interfaces relax, and the barriers are the mean of its two interfaces'."}, "check_against_measurements": {"summary": "The barrier for electrons was compared with 10 measured junctions of β-(Al,Ga)₂O₃ on β-Ga₂O₃ (Bhuiyan et al., 2020, 2021 and 2023; Wakabayashi et al., 2018), each a valence offset from photoemission plus measured gaps, with up to 52% Al, which was rounded to eighths. Its mean error was 0.07 eV in a value and 0.12 eV in a change between two junctions, but nine of the ten come from one laboratory and are uncertain by 0.15 to 0.2 eV, and four are on (100), which isn't offered here since its calculated value depends by up to 0.2 eV on where the alloy's cell is cut. The barrier for holes, on which the type of alignment rests, failed its check, and the face's effect, alloys with In or more Al, other substrates and the gaps are unchecked.", "properties": {"barrier for electrons": {"bar": "met", "least_change_taken_as_resolved": "0.2 eV"}}, "failed": {"barrier for holes": "an error in a change of 0.133 eV, against a bar of 0.06 and 0.125 for predicting no change"}}, "warnings": "An alloy is one small ordered cell, the interfaces are undoped, and the atoms don't vibrate. Whether a layer could be grown, or would relax its strain, separate or take another structure, is untested.", "definitions": "The barrier for electrons is the second layer's conduction edge less the first's, and that for holes is the first's valence edge less the second's. Of the four methods, the last is the result, and the only one that the check against measurements speaks of. The substrate only sets the lattice in the plane. Strain is positive under tension, against a lattice that in an alloy is interpolated linearly between calculated ones.", "barriers_from_the_first_layer_into_the_second_eV": {"r²SCAN": {"electrons": -0.26, "holes": -0.012}, "HSE06": {"electrons": -0.28, "holes": -0.019}, "dielectric-dependent hybrid": {"electrons": -0.293, "holes": -0.036}, "that hybrid with spin–orbit coupling": {"electrons": -0.293, "holes": -0.035}}, "calculated_alignment": "between straddling and staggered, as one barrier is under 0.1 eV", "layers": [{"material": "β-Al₀.₇₅Ga₁.₂₅O₃", "is_an_ordered_model_of_an_alloy": true, "strains_along_the_cell_vectors_in_the_plane_percent": [0.0, 0.0], "principal_strains_in_the_plane_percent": [-0.0, 0.0], "strain_along_the_growth_percent": -0.58, "mean_bonds_A": {"Al–O": 1.932, "Ga–O": 1.984, "Ga–O in tetrahedra": 1.841}, "electronic_permittivity_r2scan": 3.44, "share_of_exact_exchange": 0.29, "orbitals_of_the_edges_r2scan": {"valence": {"O 2p": 0.985, "Ga 3d": 0.005}, "conduction": {"O 2s": 0.309, "O 2p": 0.053, "Al 3s": 0.129, "Ga 4s": 0.496, "Ga 4p": 0.012}}, "gap_eV": {"r²SCAN": 3.689, "HSE06": 4.825, "dielectric-dependent hybrid": 5.972, "that hybrid with spin–orbit coupling": 5.973}, "structure_before_relaxing_A": {"symbols": ["O", "O", "O", "O", "O", "O", "O", "O", "O", "O", "O", "O", "Al", "Al", "Al", "Ga", "Ga", "Ga", "Ga", "Ga"], "cell": [[5.738, 0.0, 0.0], [-2.903396, 11.732079, 0.0], [0.0, 0.0, 2.991]], "positions": [[0.15212, 1.935793, 0.0], [2.728206, 2.02965, 0.0], [0.034582, 5.819111, 0.0], [2.800022, 5.912968, 0.0], [0.106397, 9.70243, 0.0], [2.682484, 9.796286, 0.0], [4.25172, 0.046928, 1.4955], [1.558095, 3.83639, 1.4955], [4.134182, 3.930247, 1.4955], [-1.299578, 7.801833, 1.4955], [1.276508, 7.895689, 1.4955], [-1.417117, 11.685151, 1.4955], [2.949113, 3.988907, 0.0], [-0.114509, 7.743172, 0.0], [1.337189, 1.877133, 1.4955], [1.497415, 9.854947, 1.4955], [4.300404, 1.055887, 0.0], [-1.4658, 10.676192, 0.0], [-0.014102, 4.810153, 1.4955], [2.848706, 6.921927, 1.4955]]}, "structure_after_relaxing_A": {"symbols": ["O", "O", "O", "O", "O", "O", "O", "O", "O", "O", "O", "O", "Al", "Al", "Al", "Ga", "Ga", "Ga", "Ga", "Ga"], "cell": [[5.738, 0.0, 0.0], [-2.903396, 11.732079, 0.0], [0.0, 0.0, 2.973587]], "positions": [[0.208004, 1.953868, 0.0], [2.710891, 2.075685, 0.0], [0.019542, 5.85516, 0.0], [2.798989, 5.834285, 0.0], [0.080509, 9.649936, 0.0], [2.70541, 9.78351, 0.0], [4.257364, 0.053898, 1.486793], [1.571164, 3.815975, 1.486793], [4.086894, 3.926455, 1.486793], [-1.266184, 7.754303, 1.486793], [1.24166, 7.859703, 1.486793], [-1.412066, 11.775427, 1.486793], [2.919724, 3.990357, 0.0], [-0.10968, 7.711602, 0.0], [1.368629, 1.90306, 1.486793], [1.4819, 9.856323, 1.486793], [4.317412, 1.122059, 0.0], [-1.453386, 10.705687, 0.0], [-0.030738, 4.787496, 1.486793], [2.850003, 6.906006, 1.486793]]}}, {"material": "β-Al₀.₇₅In₀.₂₅GaO₃", "is_an_ordered_model_of_an_alloy": true, "strains_along_the_cell_vectors_in_the_plane_percent": [-0.9, -1.48], "principal_strains_in_the_plane_percent": [-1.82, -0.77], "strain_along_the_growth_percent": 0.31, "mean_bonds_A": {"In–O": 2.119, "Al–O": 1.938, "Ga–O in tetrahedra": 1.836}, "electronic_permittivity_r2scan": 3.48, "share_of_exact_exchange": 0.288, "orbitals_of_the_edges_r2scan": {"valence": {"O 2p": 0.982, "Ga 3d": 0.01}, "conduction": {"O 2s": 0.298, "O 2p": 0.074, "In 5s": 0.147, "Al 3s": 0.121, "Ga 4s": 0.347, "Ga 4p": 0.006}}, "gap_eV": {"r²SCAN": 3.417, "HSE06": 4.527, "dielectric-dependent hybrid": 5.643, "that hybrid with spin–orbit coupling": 5.644}, "structure_before_relaxing_A": {"symbols": ["O", "O", "O", "O", "O", "O", "O", "O", "O", "O", "O", "O", "In", "Al", "Al", "Al", "Ga", "Ga", "Ga", "Ga"], "cell": [[5.738, 0.0, 0.0], [-2.903396, 11.732079, 0.0], [0.0, 0.0, 3.060812]], "positions": [[0.15212, 1.935793, 0.0], [2.728206, 2.02965, 0.0], [0.034582, 5.819111, 0.0], [2.800022, 5.912968, 0.0], [0.106397, 9.70243, 0.0], [2.682484, 9.796286, 0.0], [4.25172, 0.046928, 1.530406], [1.558095, 3.83639, 1.530406], [4.134182, 3.930247, 1.530406], [-1.299578, 7.801833, 1.530406], [1.276508, 7.895689, 1.530406], [-1.417117, 11.685151, 1.530406], [2.949113, 3.988907, 0.0], [-0.114509, 7.743172, 0.0], [1.337189, 1.877133, 1.530406], [1.497415, 9.854947, 1.530406], [4.300404, 1.055887, 0.0], [-1.4658, 10.676192, 0.0], [-0.014102, 4.810153, 1.530406], [2.848706, 6.921927, 1.530406]]}, "structure_after_relaxing_A": {"symbols": ["O", "O", "O", "O", "O", "O", "O", "O", "O", "O", "O", "O", "In", "Al", "Al", "Al", "Ga", "Ga", "Ga", "Ga"], "cell": [[5.738, 0.0, 0.0], [-2.903396, 11.732079, 0.0], [0.0, 0.0, 3.046402]], "positions": [[0.154147, 1.784985, 0.0], [2.633471, 1.857868, 0.0], [0.082526, 5.959216, 0.0], [2.841569, 6.10794, 0.0], [0.123079, 9.702111, 0.0], [2.621952, 9.763288, 0.0], [4.238383, -0.061553, 1.523201], [1.440872, 3.721635, 1.523201], [4.325575, 3.874368, 1.523201], [-1.195248, 7.876865, 1.523201], [1.249466, 7.984117, 1.523201], [-1.471905, 11.649473, 1.523201], [2.942853, 4.005837, 0.0], [-0.06472, 7.817503, 0.0], [1.269588, 1.761385, 1.523201], [1.459105, 9.860312, 1.523201], [4.261719, 0.964655, 0.0], [-1.498555, 10.633109, 0.0], [0.041799, 4.928191, 1.523201], [2.890362, 7.129487, 1.523201]]}}], "superlattice": {"thicknesses_A": {"β-Al₀.₇₅Ga₁.₂₅O₃": 10.4, "β-Al₀.₇₅In₀.₂₅GaO₃": 10.7}, "atoms_held": [2, 5, 9, 12, 16, 19, 22, 25, 29, 32, 36, 39, 44, 47, 50, 53, 58, 61, 64, 67, 71, 74, 78, 81, 85, 88, 93, 96, 100, 103, 107, 110, 113, 116, 121, 124, 127, 130, 135, 138], "structure_before_relaxing_A": {"symbols": ["O", "O", "O", "O", "O", "O", "O", "O", "O", "O", "O", "O", "O", "O", "O", "O", "O", "O", "O", "O", "O", "O", "O", "O", "O", "O", "O", "O", "O", "O", "O", "O", "O", "O", "O", "O", "O", "O", "O", "O", "O", "O", "Al", "Al", "Al", "Al", "Al", "Al", "Al", "Al", "Al", "Al", "Ga", "Ga", "Ga", "Ga", "Ga", "Ga", "Ga", "Ga", "Ga", "Ga", "Ga", "Ga", "Ga", "Ga", "Ga", "Ga", "Ga", "Ga", "O", "O", "O", "O", "O", "O", "O", "O", "O", "O", "O", "O", "O", "O", "O", "O", "O", "O", "O", "O", "O", "O", "O", "O", "O", "O", "O", "O", "O", "O", "O", "O", "O", "O", "O", "O", "O", "O", "O", "O", "O", "O", "In", "In", "In", "Al", "Al", "Al", "Al", "Al", "Al", "Al", "Al", "Al", "Al", "Al", "Ga", "Ga", "Ga", "Ga", "Ga", "Ga", "Ga", "Ga", "Ga", "Ga", "Ga", "Ga", "Ga", "Ga"], "cell": [[5.738, 0.0, 0.0], [-2.903396, 11.732079, 0.0], [0.0, 0.0, 21.069961]], "positions": [[0.208004, 1.953868, 0.0], [0.208004, 1.953868, 2.973587], [0.208004, 1.953868, 5.947174], [0.208004, 1.953868, 8.920761], [2.710891, 2.075685, 2.973587], [2.710891, 2.075685, 5.947174], [2.710891, 2.075685, 8.920761], [0.019542, 5.85516, 0.0], [0.019542, 5.85516, 2.973587], [0.019542, 5.85516, 5.947174], [0.019542, 5.85516, 8.920761], [2.798989, 5.834285, 2.973587], [2.798989, 5.834285, 5.947174], [2.798989, 5.834285, 8.920761], [0.080509, 9.649936, 0.0], [0.080509, 9.649936, 2.973587], [0.080509, 9.649936, 5.947174], [0.080509, 9.649936, 8.920761], [2.70541, 9.78351, 2.973587], [2.70541, 9.78351, 5.947174], [2.70541, 9.78351, 8.920761], [4.257364, 0.053898, 1.486793], [4.257364, 0.053898, 4.46038], [4.257364, 0.053898, 7.433967], [1.571164, 3.815975, 1.486793], [1.571164, 3.815975, 4.46038], [1.571164, 3.815975, 7.433967], [1.571164, 3.815975, 10.407554], [4.086894, 3.926455, 1.486793], [4.086894, 3.926455, 4.46038], [4.086894, 3.926455, 7.433967], [-1.266184, 7.754303, 1.486793], [-1.266184, 7.754303, 4.46038], [-1.266184, 7.754303, 7.433967], [-1.266184, 7.754303, 10.407554], [1.24166, 7.859703, 1.486793], [1.24166, 7.859703, 4.46038], [1.24166, 7.859703, 7.433967], [1.49133, 0.043348, 1.486793], [1.49133, 0.043348, 4.46038], [1.49133, 0.043348, 7.433967], [1.49133, 0.043348, 10.407554], [2.919724, 3.990357, 0.0], [2.919724, 3.990357, 2.973587], [2.919724, 3.990357, 5.947174], [2.919724, 3.990357, 8.920761], [-0.10968, 7.711602, 2.973587], [-0.10968, 7.711602, 5.947174], [-0.10968, 7.711602, 8.920761], [1.368629, 1.90306, 1.486793], [1.368629, 1.90306, 4.46038], [1.368629, 1.90306, 7.433967], [1.4819, 9.856323, 1.486793], [1.4819, 9.856323, 4.46038], [1.4819, 9.856323, 7.433967], [1.4819, 9.856323, 10.407554], [4.317412, 1.122059, 0.0], [4.317412, 1.122059, 2.973587], [4.317412, 1.122059, 5.947174], [4.317412, 1.122059, 8.920761], [-1.453386, 10.705687, 2.973587], [-1.453386, 10.705687, 5.947174], [-1.453386, 10.705687, 8.920761], [-0.030738, 4.787496, 1.486793], [-0.030738, 4.787496, 4.46038], [-0.030738, 4.787496, 7.433967], [2.850003, 6.906006, 1.486793], [2.850003, 6.906006, 4.46038], [2.850003, 6.906006, 7.433967], [2.850003, 6.906006, 10.407554], [0.154147, 1.784985, 11.930756], [0.154147, 1.784985, 14.977158], [0.154147, 1.784985, 18.02356], [2.633471, 1.857868, 11.930756], [2.633471, 1.857868, 14.977158], [2.633471, 1.857868, 18.02356], [2.633471, 1.857868, 0.0], [0.082526, 5.959216, 11.930756], [0.082526, 5.959216, 14.977158], [0.082526, 5.959216, 18.02356], [2.841569, 6.10794, 11.930756], [2.841569, 6.10794, 14.977158], [2.841569, 6.10794, 18.02356], [2.841569, 6.10794, 0.0], [0.123079, 9.702111, 11.930756], [0.123079, 9.702111, 14.977158], [0.123079, 9.702111, 18.02356], [2.621952, 9.763288, 11.930756], [2.621952, 9.763288, 14.977158], [2.621952, 9.763288, 18.02356], [2.621952, 9.763288, 0.0], [1.334987, 11.670526, 10.407554], [1.334987, 11.670526, 13.453956], [1.334987, 11.670526, 16.500358], [1.334987, 11.670526, 19.54676], [1.440872, 3.721635, 13.453956], [1.440872, 3.721635, 16.500358], [1.440872, 3.721635, 19.54676], [4.325575, 3.874368, 10.407554], [4.325575, 3.874368, 13.453956], [4.325575, 3.874368, 16.500358], [4.325575, 3.874368, 19.54676], [-1.195248, 7.876865, 13.453956], [-1.195248, 7.876865, 16.500358], [-1.195248, 7.876865, 19.54676], [1.249466, 7.984117, 10.407554], [1.249466, 7.984117, 13.453956], [1.249466, 7.984117, 16.500358], [1.249466, 7.984117, 19.54676], [-1.471905, 11.649473, 13.453956], [-1.471905, 11.649473, 16.500358], [-1.471905, 11.649473, 19.54676], [2.942853, 4.005837, 11.930756], [2.942853, 4.005837, 14.977158], [2.942853, 4.005837, 18.02356], [-0.06472, 7.817503, 11.930756], [-0.06472, 7.817503, 14.977158], [-0.06472, 7.817503, 18.02356], [-0.06472, 7.817503, 0.0], [1.269588, 1.761385, 10.407554], [1.269588, 1.761385, 13.453956], [1.269588, 1.761385, 16.500358], [1.269588, 1.761385, 19.54676], [1.459105, 9.860312, 13.453956], [1.459105, 9.860312, 16.500358], [1.459105, 9.860312, 19.54676], [4.261719, 0.964655, 11.930756], [4.261719, 0.964655, 14.977158], [4.261719, 0.964655, 18.02356], [-1.498555, 10.633109, 11.930756], [-1.498555, 10.633109, 14.977158], [-1.498555, 10.633109, 18.02356], [-1.498555, 10.633109, 0.0], [0.041799, 4.928191, 10.407554], [0.041799, 4.928191, 13.453956], [0.041799, 4.928191, 16.500358], [0.041799, 4.928191, 19.54676], [2.890362, 7.129487, 13.453956], [2.890362, 7.129487, 16.500358], [2.890362, 7.129487, 19.54676]]}, "structure_after_relaxing_A": {"symbols": ["O", "O", "O", "O", "O", "O", "O", "O", "O", "O", "O", "O", "O", "O", "O", "O", "O", "O", "O", "O", "O", "O", "O", "O", "O", "O", "O", "O", "O", "O", "O", "O", "O", "O", "O", "O", "O", "O", "O", "O", "O", "O", "Al", "Al", "Al", "Al", "Al", "Al", "Al", "Al", "Al", "Al", "Ga", "Ga", "Ga", "Ga", "Ga", "Ga", "Ga", "Ga", "Ga", "Ga", "Ga", "Ga", "Ga", "Ga", "Ga", "Ga", "Ga", "Ga", "O", "O", "O", "O", "O", "O", "O", "O", "O", "O", "O", "O", "O", "O", "O", "O", "O", "O", "O", "O", "O", "O", "O", "O", "O", "O", "O", "O", "O", "O", "O", "O", "O", "O", "O", "O", "O", "O", "O", "O", "O", "O", "In", "In", "In", "Al", "Al", "Al", "Al", "Al", "Al", "Al", "Al", "Al", "Al", "Al", "Ga", "Ga", "Ga", "Ga", "Ga", "Ga", "Ga", "Ga", "Ga", "Ga", "Ga", "Ga", "Ga", "Ga"], "cell": [[5.738, 0.0, 0.0], [-2.903396, 11.732079, 0.0], [0.0, 0.0, 21.069961]], "positions": [[0.19911, 1.864446, -0.021406], [0.211017, 1.936257, 2.960449], [0.208004, 1.953868, 5.947174], [0.210513, 1.881462, 8.918915], [2.710536, 2.069901, 2.963261], [2.710891, 2.075685, 5.947174], [2.705069, 2.047968, 8.911284], [0.044856, 5.911227, 0.000175], [0.018195, 5.861822, 2.969615], [0.019542, 5.85516, 5.947174], [0.041701, 5.907965, 8.902403], [2.791449, 5.840804, 2.962745], [2.798989, 5.834285, 5.947174], [2.804239, 5.856222, 8.951691], [0.0974, 9.66569, -0.06656], [0.082495, 9.646248, 2.96577], [0.080509, 9.649936, 5.947174], [0.087591, 9.658653, 8.918359], [2.70171, 9.784317, 2.958296], [2.70541, 9.78351, 5.947174], [2.70049, 9.757615, 8.943886], [4.250643, 0.036505, 1.472842], [4.257364, 0.053898, 4.46038], [4.259155, 0.046746, 7.430884], [1.559536, 3.808047, 1.473915], [1.571164, 3.815975, 4.46038], [1.566562, 3.814943, 7.430172], [1.516648, 3.76944, 10.293269], [4.080901, 3.95024, 1.510154], [4.086894, 3.926455, 4.46038], [4.087619, 3.938608, 7.401486], [-1.270154, 7.77571, 1.467286], [-1.266184, 7.754303, 4.46038], [-1.270724, 7.764814, 7.433747], [-1.2375, 7.816247, 10.424165], [1.247213, 7.875131, 1.467241], [1.24166, 7.859703, 4.46038], [1.244714, 7.866578, 7.429864], [1.486587, 0.004516, 1.461602], [1.49133, 0.043348, 4.46038], [1.492943, 0.024402, 7.439543], [1.458048, -0.026506, 10.438875], [2.912972, 3.977585, 0.045273], [2.917424, 3.988135, 2.982654], [2.919724, 3.990357, 5.947174], [2.913572, 3.979803, 8.857875], [-0.1112, 7.72179, 2.967965], [-0.10968, 7.711602, 5.947174], [-0.101709, 7.750835, 8.914435], [1.360095, 1.868617, 1.462432], [1.368629, 1.90306, 4.46038], [1.36528, 1.87945, 7.439939], [1.49428, 9.855709, 1.44973], [1.4819, 9.856323, 4.46038], [1.484882, 9.859183, 7.43911], [1.488317, 9.860326, 10.453116], [4.295023, 1.065788, -0.045988], [4.316189, 1.108472, 2.959274], [4.317412, 1.122059, 5.947174], [4.303895, 1.099228, 8.932157], [-1.451529, 10.699918, 2.970132], [-1.453386, 10.705687, 5.947174], [-1.460772, 10.683447, 8.926198], [-0.033567, 4.80678, 1.472263], [-0.030738, 4.787496, 4.46038], [-0.032287, 4.800546, 7.439114], [2.851943, 6.904822, 1.466786], [2.850003, 6.906006, 4.46038], [2.849204, 6.907088, 7.43761], [2.868766, 7.004942, 10.398021], [0.167628, 1.858281, 11.930406], [0.154147, 1.784985, 14.977158], [0.153994, 1.836608, 18.03475], [2.646489, 1.885785, 11.937157], [2.633471, 1.857868, 14.977158], [2.644305, 1.875438, 18.021568], [2.705873, 2.041227, -0.013385], [0.036331, 5.892822, 11.911797], [0.082526, 5.959216, 14.977158], [0.042809, 5.90293, 18.055911], [2.814826, 6.082053, 11.971373], [2.841569, 6.10794, 14.977158], [2.815217, 6.08034, 17.993198], [2.798784, 5.860361, -0.052731], [0.104548, 9.67871, 11.975257], [0.123079, 9.702111, 14.977158], [0.113723, 9.686972, 18.039242], [2.658872, 9.765403, 12.013877], [2.621952, 9.763288, 14.977158], [2.617747, 9.78845, 18.011251], [2.66209, 9.778762, -0.103248], [1.342873, 11.754354, 10.417374], [1.33639, 11.677295, 13.451793], [1.334987, 11.670526, 16.500358], [1.335782, 11.693608, 19.549527], [1.459648, 3.727778, 13.440993], [1.440872, 3.721635, 16.500358], [1.510516, 3.763539, 19.666743], [4.201336, 3.899294, 10.198283], [4.321987, 3.854724, 13.434697], [4.325575, 3.874368, 16.500358], [4.192335, 3.908425, 19.761356], [-1.193431, 7.854772, 13.46022], [-1.195248, 7.876865, 16.500358], [-1.234114, 7.806655, 19.543126], [1.236457, 7.897221, 10.424391], [1.241197, 7.971718, 13.460674], [1.249466, 7.984117, 16.500358], [1.251221, 7.942206, 19.538577], [-1.466033, 11.677836, 13.467366], [-1.471905, 11.649473, 16.500358], [-1.441796, 11.708864, 19.530706], [2.970399, 4.014838, 11.875761], [2.942853, 4.005837, 14.977158], [2.966869, 4.004115, 18.073004], [-0.085705, 7.769747, 11.930284], [-0.06472, 7.817503, 14.977158], [-0.080009, 7.780091, 18.040487], [-0.098154, 7.756393, -0.018018], [1.323307, 1.82937, 10.427078], [1.283631, 1.7907, 13.465634], [1.269588, 1.761385, 16.500358], [1.314218, 1.824748, 19.541793], [1.451674, 9.854492, 13.473804], [1.459105, 9.860312, 16.500358], [1.45459, 9.849366, 19.516933], [4.286876, 1.00824, 11.957989], [4.261719, 0.964655, 14.977158], [4.276035, 0.970734, 18.019325], [-1.479055, 10.660615, 11.951006], [-1.498555, 10.633109, 14.977158], [-1.495514, 10.643253, 18.032036], [-1.475929, 10.669543, -0.035083], [0.007329, 4.848059, 10.383462], [0.043748, 4.91036, 13.462114], [0.041799, 4.928191, 16.500358], [0.003854, 4.851106, 19.586175], [2.885235, 7.131769, 13.463284], [2.890362, 7.129487, 16.500358], [2.862797, 7.010371, 19.567978]]}}, "run_times": ["r²SCAN relaxation of a strained layer in the DFT code, 2 runs (20 atoms): 28 to 62 s each on 16 vCPUs (AMD EPYC).", "r²SCAN bands and permittivity of a strained layer in the DFT code, 2 runs (20 atoms): 78 to 152 s each on 16 vCPUs (AMD EPYC).", "r²SCAN, HSE06, dielectric-dependent hybrid and spin–orbit levels of a strained layer in the DFT code, 2 runs (20 atoms): 67 to 82 s each on 16 vCPUs (AMD EPYC).", "r²SCAN relaxation of the superlattice (140 atoms): 143 s on 16 vCPUs (AMD EPYC)."]}